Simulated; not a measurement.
{"formula": "Ni4Pt", "space_group": "I4/m", "property": "plasma frequency and Fermi velocity", "method": {"name": "r²SCAN", "program": "The DFT code and BoltzTraP2 26.3.1", "known_error": "In our tests on 28 metals, its plasma frequencies missed the measured ones by 13% in the median and were mostly too high, most of all in the magnets Fe and FeSn, at 1.7 and 2.6 times the measured."}, "notes": ["BoltzTraP2 interpolated the bands from 1272 irreducible k-points. The sums over the Fermi surface are at 300 K, without spin–orbit coupling. The plasma frequency is Drude's, unscreened. All electrons are taken to have one mean free path λ, which isn't calculated. Correlations that make electrons heavier are left out.", "These are the figures of the magnetic order that is given, and can change much with that order.", "The remaining notes are on the crystal's structure and ground state.", "r²SCAN can give a metal moments that are too large, or that the real one lacks, and can choose the wrong order."], "structure": {"cell": {"a": 5.677, "c": 3.602}, "sites": [["Ni", "8h", 0.1949, 0.404, 0], ["Pt", "2a", 0, 0, 0]], "relaxed_in": "r²SCAN", "starting_structure": "a calculated one from the Alexandria database"}, "values": {"plasma_frequency_eV": 6.04, "rms_fermi_velocity_1e5_m_per_s": 3.84, "resistivity_times_mean_free_path_1e-16_ohm_m2": 6.55, "lowest_plasma_frequency_eV": 5.9, "highest_plasma_frequency_eV": 6.11, "resistivity_times_mean_free_path_along_best_axis_1e-16_ohm_m2": 6.48, "resistivity_times_mean_free_path_along_worst_axis_1e-16_ohm_m2": 6.67, "spin_polarisation_of_current_percent": 28}, "ground_state": {"method": "r²SCAN", "program": "dft", "energy_above_hull_meV_per_atom": 5, "magnetic_order": "ferromagnetic"}, "notes_on_the_results": {"notes": ["The plasma frequency is 6.11 eV in the ab plane and 5.90 along c, with a root mean square of 6.04.", "The resistivity times λ is 6.48 × 10⁻¹⁶ Ω m² in the ab plane and 6.67 along c, with a harmonic mean of 6.55.", "The mean plasma frequency is 4.83 eV for the majority spin and 3.62 eV for the minority spin, which add in squares. In these sums the two spins have 0.15 and 0.95 states per eV and atom, with root-mean-square velocities of 8.43 and 2.47 × 10⁵ m/s. With one relaxation time, the current's spin polarisation is 28%, in favour of the majority spin."]}, "run_times": {"this_property": ["r²SCAN single point with band energies, 6 runs (5 atoms, 1,440 k-points, spin-polarised): from 13 s (bands at 168 k-points) to 26 s (bands at 537 k-points) on 16 vCPUs (AMD EPYC), summing to 1.8 min.", "BoltzTraP2, band interpolation and Boltzmann transport, 3 runs (5 atoms): from 34 s (13 bands, 168 irreducible k-points) to 41 s (14 bands, 537 irreducible k-points) on 4 vCPUs (AMD EPYC), summing to 1.9 min.", "Together these used 37 vCPU-minutes."]}}